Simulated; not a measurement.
{"formula": "Ag3P11", "space_group": "Cm", "property": "point defect", "of": {"defect": "Si on P's site", "site": ["P", "4b", 0.3333, 0.2775, 0.2676]}, "method": {"name": "HSE06 supercell at one k-point, with the atoms held where r²SCAN left them after a search in PBEsol, and corrected for its size", "program": "VASP 6.6.1, with our DFT code for the band gap and the permittivities, and pydefect 0.10.1 for the correction"}, "notes": ["Only the nearest neighbours are listed, so longer bonds may be left out."], "caution": "Some of these results are doubtful; see the notes after them.", "structure": {"cell": {"a": 13.049, "b": 7.587, "c": 6.637, "beta": 118.92}, "sites": [["Ag", "2a", 0, 0, 0], ["Ag", "2a", 0.2921, 0, 0.0269], ["Ag", "2a", 0.589, 0, 0.7982], ["P", "2a", 0.0832, 0, 0.7245], ["P", "2a", 0.4917, 0, 0.0485], ["P", "2a", 0.8104, 0, 0.0399], ["P", "4b", 0.0209, 0.2443, 0.5272], ["P", "4b", 0.0802, 0.2713, 0.2622], ["P", "4b", 0.2627, 0.3507, 0.498], ["P", "4b", 0.3333, 0.2775, 0.2676]], "relaxed_in": "r²SCAN", "starting_structure": "a measured one from the Crystallography Open Database"}, "values": {"host_band_gap_eV": 1.45, "stable_charges": [0, -1], "transition_levels": [{"charges": "0/-1", "above_valence_band_eV": null, "below_conduction_band_eV": null}]}, "ground_state": {"method": "r²SCAN", "program": "our DFT code", "energy_above_hull_meV_per_atom": 0, "magnetic_order": "none"}, "notes_on_the_results": {"notes": ["Charges from +1 to −1 were calculated, in a supercell of 56 atoms whose images lie 10.1 Å apart. There, at one mean-value k-point, away from Γ, VASP relaxed ten defect structures with PBEsol, and then, with r²SCAN, the best at each charge that the defect held. A relaxation stops, often at its first step in the second functional, once it is predicted to gain under 4 meV more in the first or 8 meV in the second, and that gain is counted. One that runs out of steps may have up to 50 meV left. The size correction (after Kumagai and Oba) uses a static permittivity of 10.5 to 11.4 by axis. Of three sites it is on the one that is lowest at a charge of −1, by 0.36 and 0.36 eV in PBEsol. Its other charges were started only there, and on another site its levels may differ. Of the seven sites that P has, only three were calculated.", "VASP then ran HSE06 on two of the defect's structures and on the perfect cell, with the atoms held. Those are the states that were stable in r²SCAN or might become so, and the hybrid hasn't tested any other charge. The valence-band top is the perfect cell's highest level, moved by r²SCAN's step from its k-point to the true top, and the gap of 1.4 eV is HSE06's by our DFT code.", "A carrier that is widely spread in r²SCAN isn't shown to be localised in the hybrid. In so small a cell its exchange with itself and the size correction then make its level too deep, so that isn't settled. In our tests such acceptors came out 0.15 to 0.35 eV deeper than measured.", "As the Fermi level rises through the gap, the defect's charge goes from 0 to −1. (0/−1) isn't settled, and came out 0.13 eV above the valence-band top and 1.32 eV below the conduction-band bottom. No positive state was found to be stable in the gap.", "Counting from the valence-band top, the study from r²SCAN's energies, in the same gap, has (0/−1) shallow, about 0.042 eV from the valence-band top by a hydrogen-like model.", "At a charge of −1, it has 3 P at 2.24 to 2.27 Å and 1 Ag at 2.46 Å, where P had 3 P at 2.19 to 2.22 Å and 1 Ag at 2.54 Å. At a charge of 0, with one unpaired electron and 50% of the atoms' spin on one Si, one Ag and one P, it has 3 P at 2.25 Å and 1 Ag at 2.51 Å, where P had 3 P at 2.19 to 2.22 Å and 1 Ag at 2.54 Å.", "The remaining notes are on the crystal's structure and ground state.", "At its size, the gap in r²SCAN is typically 20 to 40% too narrow, by our tests, and can be under half the real one."], "on_the_method": {"known_error": "Only two deep acceptors' levels were checked, which were 0.06 and 0.13 eV deeper than measured."}}, "run_times": {"this_property": ["Our DFT code, r²SCAN single point (14 atoms, 30 k-points): 5 s on 4 vCPUs (AMD EPYC).", "Our DFT code, HSE06 single point with band energies (14 atoms, 48 k-points, bands at 2 k-points): 5.2 min on 16 vCPUs (Intel Xeon).", "Our DFT code, r²SCAN single point with band energies (14 atoms, 75 k-points, bands at 4 k-points): 10 s on 4 vCPUs (AMD EPYC).", "Our DFT code, r²SCAN DFPT Γ-point phonons, permittivity and Born charges with their ground state (14 atoms, 75 k-points, further k-points of its own for the field's response): 99 s on 16 vCPUs (AMD EPYC).", "pydefect, finite-size charge corrections, 11 runs: 2 to 3 s each on 4 vCPUs (AMD EPYC), summing to 24 s.", "Its runs, timed or not, include those on the perfect crystal, and the semilocal search for the defect's structures."]}}